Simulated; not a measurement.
{"formula": "MgCPH6Cl3", "space_group": "P1", "property": "Bader charges", "method": {"name": "r²SCAN+rVV10, with Bader's analysis of the density", "program": "our DFT code", "known_error": "In our tests on over 100 crystals, our DFT code's and VASP's mean charges of an element differed by 0.01 e in the median, and by about 0.3 e at most, in perchlorates, where our DFT code's match a calculation with all the electrons."}, "notes": ["Sites are numbered by element in the order of the structure's list, and are given only where an element's atoms differ by 0.05 e or more.", "A Bader charge is not an oxidation state: in a salt it's usually smaller, and in an alloy it also counts how the atoms share the space.", "Our own script averages the atoms' charges, and gives any maximum of the density on a bond between two like atoms of a non-metal or metalloid to those atoms.", "The remaining notes are on the crystal's structure and ground state.", "The gap in r²SCAN+rVV10 is typically 20 to 30% too narrow, by our tests."], "values": {"mean_charges_e": {"Mg": 1.74, "C": -0.79, "P": 2.69, "H": -0.18, "Cl": -0.85}, "charges_of_unlike_sites_e": {"H1": -0.47, "H2": 0.1, "H3": 0.12, "H4": -0.45, "H5": -0.49, "H6": 0.09, "H7": -0.47, "H8": -0.5, "H9": -0.47, "H10": 0.14, "H11": 0.12, "H12": 0.1}, "mean_basin_volumes_Å3": {"Mg": 5.5, "C": 13.6, "P": 8.4, "H": 7.6, "Cl": 32.4}}, "structure": {"cell": {"a": 6.273, "b": 7.522, "c": 8.333, "alpha": 62.39, "beta": 93.49, "gamma": 93.46}, "sites": [["Mg", "1a", 0, 0, 0], ["Mg", "1a", 0.504, 0, 0.0014], ["C", "1a", 0.2271, 0.6511, 0.5326], ["C", "1a", 0.8538, 0.3127, 0.3075], ["P", "1a", 0.2155, 0.646, 0.7478], ["P", "1a", 0.6182, 0.2854, 0.4263], ["H", "1a", 0.0216, 0.7173, 0.7652], ["H", "1a", 0.1033, 0.551, 0.5188], ["H", "1a", 0.2051, 0.8041, 0.4261], ["H", "1a", 0.2414, 0.4528, 0.8922], ["H", "1a", 0.3808, 0.7704, 0.7639], ["H", "1a", 0.3839, 0.6033, 0.522], ["H", "1a", 0.4671, 0.4258, 0.3165], ["H", "1a", 0.5227, 0.095, 0.4824], ["H", "1a", 0.6647, 0.3115, 0.5811], ["H", "1a", 0.8142, 0.2885, 0.1896], ["H", "1a", 0.922, 0.4643, 0.2634], ["H", "1a", 0.9672, 0.2026, 0.3982], ["Cl", "1a", 0.2406, 0.7089, 0.1065], ["Cl", "1a", 0.2416, 0.1491, 0.7341], ["Cl", "1a", 0.2757, 0.1384, 0.1482], ["Cl", "1a", 0.7325, 0.8665, 0.8462], ["Cl", "1a", 0.759, 0.8426, 0.2631], ["Cl", "1a", 0.7643, 0.298, 0.8776]], "relaxed_in": "r²SCAN+rVV10", "starting_structure": "a calculated one from the Alexandria database"}, "ground_state": {"method": "r²SCAN+rVV10", "program": "our DFT code", "energy_above_hull_meV_per_atom": 0, "magnetic_order": "none"}, "notes_on_the_results": {"notes": ["The basins leave out 2% of the cell, where the density is under 0.001 electrons per bohr³.", "The remaining notes are on the crystal's structure and ground state.", "The crystal's relaxation began in space group P1 with 48 atoms in the primitive cell, and ended within 0.03 Å of a smaller cell in that group."]}, "run_times": {"this_property": ["Our DFT code, r²SCAN+rVV10 single point with Bader charges (24 atoms, 120 k-points): 46 s on 16 vCPUs (Intel Xeon)."]}}